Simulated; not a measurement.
{"formula": "K2IrH6", "space_group": "Fm-3m", "property": "magnetic ground state among collinear orders", "method": {"name": "r²SCAN", "program": "dft", "known_error": "On insulators without a U in our tests, it told rightly whether a magnet has a net moment or is an antiferromagnet in 124 of 135, missed measured ordered moments by 0.4 μB on average, and gave an order to 9 of 22 that really have none. Its competing phases and elements may have used any of our builds. Put on one zero, their energies agreed within 0.13 meV per atom in nine of ten, but about one magnetic run in fifty ended in another state."}, "notes": ["The moments are spins alone, and a site's is that within a sphere whose radius is about 0.4 of its atom's shortest bond.", "The values with spin–orbit coupling rest on a further run, with no atom moved and the spins started along c. All the others leave it out.", "With spin–orbit coupling a gap in r²SCAN is usually too narrow, so it needn't be nearer the real one than the gap without.", "The magnetic orders were compared without spin–orbit coupling, which is strong on Ir, and can change which is lowest."], "caution": "Some of these results are doubtful; see the notes after them.", "values": {"magnetic_order": "ferromagnetic", "kind_of_order_is_decided_in_this_method": false, "net_moment_μB_per_formula_unit": 1.0, "magnetisation_T": 0.085, "site_moments_μB": {"Ir": 0.42}, "with_spin_orbit": {"sizes_of_spin_moments_μB": {"Ir": 0.3}, "net_spin_moment_μB_per_formula_unit": 0.76}, "without_it_on_the_same_k_points": {"sizes_of_spin_moments_μB": {"Ir": 0.42}, "net_spin_moment_μB_per_formula_unit": 1.0}, "list_of_orders_from_another_structure_or_filling": [{"order": "spins opposed in 2/3 of the Ir–Ir pairs at 5.78 Å", "energy_meV_per_magnetic_atom": -259}, {"order": "spins opposed in half of the Ir–Ir pairs at 5.78 Å", "energy_meV_per_magnetic_atom": -60}, {"order": "parallel spins", "energy_meV_per_magnetic_atom": 0}, {"order": "no moments", "energy_meV_per_magnetic_atom": 250}]}, "structure": {"cell": {"a": 8.185}, "sites": [["K", "8c", 0.25, 0.25, 0.25], ["Ir", "4a", 0, 0, 0], ["H", "24e", 0.2052, 0, 0]], "relaxed_in": "r²SCAN", "starting_structure": "a calculated one, made by putting other elements into a structure from the Materials Project or the Crystallography Open Database and relaxing it with the learned potential PET-OMat"}, "ground_state": {"method": "r²SCAN", "program": "dft", "energy_above_hull_meV_per_atom": 189}, "notes_on_the_results": {"notes": ["By their coarse meshes of k-points, the list's energies can be several meV off.", "The magnetic order is undecided, since the lowest states are too close to rank with confidence. One of them has opposed spins and no net moment, and the values are for another.", "This is the lowest state found from four collinear starts. The list's distances and energies, per Ir, are from rougher runs with fewer k-points, on the structure to which parallel spins first relaxed. With the two compared states relaxed and with the full k-points, the best other state lies 0.1 meV per Ir higher. The gap depends on the order: in r²SCAN and on the same k-points, another state, with opposed spins and no net moment, has a gap that is 0.09 eV wider. In the list, the states at −60, 0 and +250 are metals.", "Parallel spins gain 272 meV per Ir by a distortion that changes the crystal's symmetry, to which an opposed order led, and the comparison allows for that.", "A distortion to a lower symmetry strains the crystal by up to 2.8% and shifts atoms by up to 0.06 Å, which is averaged out in the structure that is given.", "The list is from before parallel spins gained 272 meV per Ir, so its differences hold much of that gain, and aren't couplings of the spins.", "Without a U, the gap in r²SCAN of a compound with moments on an open d shell can be several times too narrow."]}}